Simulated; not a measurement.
{"formula": "SrHI3O9", "space_group": "P2_1/c", "property": "relaxed structure and ground state", "method": {"name": "HSEsol", "program": "dft", "in_general": "The crystal is relaxed with density functional theory in a plane-wave PAW code, using HSEsol, a hybrid of PBEsol with a quarter of exact exchange at short range, with spin. DFT starts from a learned potential's guess (PET-MAD or PET-OMat) where that lies near the starting structure, and from the starting structure too where the guess goes far. A few collinear magnetic orders are tried wherever a moment survives, and the relaxation keeps the starting symmetry unless such an order lowers it. All this is at 0 K, for perfectly ordered crystals, without zero-point energy, spin–orbit coupling, a Hubbard U or long-range dispersion forces. Here r²SCAN relaxes each crystal first and searches its magnetic orders. HSEsol then relaxes it again on a coarser k-mesh, and its energy is corrected to the usual mesh by the change that r²SCAN shows between the two. In HSE06, where we tested it, that leaves an error of about 2 meV per atom in an insulator, and up to 20 in a metal. Where both functionals give a crystal no moments and a gap of over 0.15 eV, and r²SCAN shows that the coarser mesh displaces its structure, that is corrected in the same way.", "caveats": ["HSEsol keeps HSE06's screening length, which HSE06's authors chose partly by its agreement with 13 solids' measured band gaps, and this crystal may have been among them."]}, "values": {"volume_Å3_per_atom": 14.4, "density_g_per_cm3": 5.05, "formation_energy_eV_per_atom": -0.866, "band_gap_eV": 4.57, "least_direct_gap_eV": 4.62, "magnetic_order": "none"}, "structure": {"cell": {"a": 6.948, "b": 15.925, "c": 7.299, "beta": 93.08}, "sites": [["Sr", "4e", 0.2379, 0.044, 0.3769], ["H", "4e", 0.05, 0.6301, 0.8133], ["I", "4e", 0.1478, 0.2312, 0.0338], ["I", "4e", 0.2674, 0.5247, 0.3837], ["I", "4e", 0.3827, 0.6848, 0.8603], ["O", "4e", 0.1185, 0.5138, 0.1769], ["O", "4e", 0.1401, 0.1868, 0.2632], ["O", "4e", 0.1489, 0.162, 0.6167], ["O", "4e", 0.1729, 0.0569, 0.0213], ["O", "4e", 0.1779, 0.6114, 0.7676], ["O", "4e", 0.2181, 0.7461, 0.465], ["O", "4e", 0.4088, 0.2236, 0.0157], ["O", "4e", 0.4468, 0.6139, 0.0424], ["O", "4e", 0.4831, 0.0252, 0.8101]], "relaxed_in": "HSEsol", "starting_structure": "a calculated one from the Open Quantum Materials Database", "before_relaxation": {"space_group": "P2_1/c", "cell": {"a": 6.987, "b": 15.782, "c": 7.273, "beta": 93.35}, "sites": [["Sr", "4e", 0.2431, 0.0421, 0.3818], ["H", "4e", 0.044, 0.6308, 0.8079], ["I", "4e", 0.1469, 0.2299, 0.0326], ["I", "4e", 0.2676, 0.5269, 0.3857], ["I", "4e", 0.3812, 0.6879, 0.8569], ["O", "4e", 0.1152, 0.5178, 0.1747], ["O", "4e", 0.1366, 0.1853, 0.27], ["O", "4e", 0.1562, 0.1611, 0.6247], ["O", "4e", 0.1704, 0.0576, 0.0233], ["O", "4e", 0.1725, 0.6124, 0.7589], ["O", "4e", 0.215, 0.7399, 0.4627], ["O", "4e", 0.4126, 0.218, 0.0163], ["O", "4e", 0.4408, 0.6156, 0.046], ["O", "4e", 0.4823, 0.0265, 0.8063]]}}, "notes_on_the_results": {"notes": ["Relaxed SrHI₃O₉: space group P2_1/c, 56 atoms in the primitive cell, 14.40 Å³ per atom, 5.05 g/cm³", "Neighbours: Sr has 9 O (8 at 2.50 to 2.67 and 1 at 3.12 Å) [1 more O at 3.52 Å]. H has 1 O at 1.01 Å, and faces 1 O at 1.58 Å (O–H···O 178°). I1 has 4 O (3 at 1.81 to 1.83 and 1 at 2.37 Å) [IO₃ trigonal pyramid]. I2 has 3 O (2 at 1.79 and 1 at 1.80 Å) [IO₃ trigonal pyramid]. I3 has 4 O (3 at 1.78 to 1.93 and 1 at 2.21 Å). O1 has 1 I at 1.79 Å and 2 Sr at 2.53 and 2.56 Å. O2 has 2 I at 1.82 and 2.37 Å and 1 Sr at 2.50 Å. O3 has 1 H at 1.58 Å on another atom, 1 I at 1.81 Å and 1 Sr at 2.66 Å. O4 and O9 have 1 I at 1.79 to 1.80 Å and 1 Sr at 2.62 to 2.67 Å. O5 has 1 H at 1.01 Å, 1 I at 1.93 Å and 1 Sr at 2.63 Å. O6 has 1 I at 1.79 Å. O7 has 2 I at 1.83 and 2.21 Å (124° apart). O8 has 1 I at 1.78 Å and 2 Sr at 2.50 and 3.12 Å.", "Formation energy: −0.866 eV per atom, from fcc Sr (space group Fm-3m, ferromagnetic in the lowest state that our search found in HSEsol, unlike the real metal), H₂ molecules, solid I₂ (space group Cmce) and O₂ molecules.", "Magnetism: no moments.", "r²SCAN had relaxed the crystal to 15.02 Å³ per atom.", "Band gap (HSEsol): 4.57 eV, indirect, from Γ to the zone-boundary point k = (0.5, 0, 0). The least direct gap is 4.62 eV, at the zone-boundary point k = (0.5, 0, 0). On this structure r²SCAN's gap is 3.77 eV, and its least direct gap is 3.79 eV. Here k is in the reciprocal axes of the conventional cell."]}, "run_times": {"this_calculation": ["The learned potential PET-MAD, first guess at the structure, which DFT may not use (56 atoms): 27 s on 4 vCPUs (AMD EPYC).", "r²SCAN single point, 3 runs (56 atoms): from 14 s (12 k-points, spin-polarised) to 34 s (56 k-points) on 16 vCPUs (AMD EPYC), summing to 67 s.", "r²SCAN single point (56 atoms, 6 k-points): 14 s on 4 vCPUs (AMD EPYC).", "r²SCAN relaxation (56 atoms, 12 k-points, 10 steps): 1.9 min on 16 vCPUs (Intel Xeon).", "HSEsol relaxation (56 atoms, 6 k-points, 11 steps): 22 min on 32 vCPUs (AMD EPYC).", "r²SCAN single point with band energies, 2 runs (56 atoms, 16 k-points): 23 s (bands at 19 k-points) and 49 s (bands at 47 k-points) on 16 vCPUs (AMD EPYC).", "HSEsol single point with band energies (56 atoms, 8 k-points, bands at 1 k-point): 5.8 min on 32 vCPUs (Intel Xeon).", "Together these used 16 vCPU-hours."]}}